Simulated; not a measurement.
{"formula": "Li4Ca(BO3)2", "space_group": "Pnnm", "property": "point defect", "of": {"defect": "Be on B's site"}, "method": {"name": "r²SCAN supercell at one k-point, searched from several starting structures in PBEsol, corrected for its size, and set against HSE06's band edges", "program": "VASP 6.6.1, with our DFT code for the band edges and the permittivity, and pydefect 0.10.1 for the correction", "known_error": "Twenty-four acceptors' levels were 0.26 eV from measured ones on average, and mostly too deep; formation energies were 0.5 eV off for Schottky and Frenkel pairs, nearly all in halides, and a like calculation of neutral oxygen vacancies was 0.8 eV off."}, "notes": ["Charges from +1 to −1 were calculated, in a supercell of 104 atoms whose images lie 10.6 Å apart. There, at one mean-value k-point, away from Γ, VASP relaxed eight defect structures with PBEsol, and then, with r²SCAN, the best at each charge that the defect held. A relaxation stops, often at its first step in the second functional, once it is predicted to gain under 4 meV more in the first or 8 meV in the second, and that gain is counted. One that runs out of steps may have up to 50 meV left. The size correction (after Kumagai and Oba) uses a static permittivity of 5.6 to 11.6 by axis.", "The remaining notes are on the crystal's structure and ground state.", "The gap in r²SCAN is typically 20 to 30% too narrow, by our tests."], "caution": "Some of these results are doubtful; see the notes after them.", "structure": {"cell": {"a": 8.055, "b": 9.211, "c": 3.464}, "sites": [["Li", "4g", 0.169, 0.4523, 0], ["Li", "4g", 0.4854, 0.8019, 0], ["Ca", "2a", 0, 0, 0], ["B", "4g", 0.2274, 0.7098, 0], ["O", "4g", 0.0711, 0.6499, 0], ["O", "4g", 0.2526, 0.8584, 0], ["O", "4g", 0.3647, 0.6188, 0]], "relaxed_in": "r²SCAN", "starting_structure": "a calculated one from the Materials Project"}, "values": {"host_band_gap_eV": 6.68, "stable_charges": [1, 0, -1], "transition_levels": [{"charges": "+1/0", "above_valence_band_eV": 0.54, "below_conduction_band_eV": 6.14}, {"charges": "0/-1", "above_valence_band_eV": 1.5, "below_conduction_band_eV": 5.18}], "formation_energy_with_fermi_level_at_valence_band_top_eV": {"+1": 1.19, "0": 1.74, "-1": 3.24}, "formation_energy_with_fermi_level_in_mid_gap_eV": -0.1, "growth_for_these_energies": {"favours_the_defect": "most", "chemical_potentials_from_elements_at_0_K_eV": {"Be": -4.86, "B": -6.18}, "in_equilibrium_with": ["O₂ gas at 1000 K and 1 bar", "solid Li₃BO₃ from the Materials Project", "solid BeO from the Materials Project", "solid CaO from the Materials Project"]}, "unpaired_electrons": {"+1": 0, "0": 1, "-1": 0}, "capture_of_a_carrier": {"charge_before": 0, "captures": "electron", "zero_phonon_line_eV": 5.18, "relaxation_energy_eV": 1.11, "mean_phonon_energy_meV": 79, "huang_rhys_factor": 14.0, "classical_barrier_to_nonradiative_capture_eV": 3.71, "emission_peak_if_radiative_eV": 4.07, "emission_width_at_300_K_eV": 0.73}}, "ground_state": {"method": "r²SCAN", "program": "our DFT code", "energy_above_hull_meV_per_atom": 0, "magnetic_order": "none"}, "notes_on_the_results": {"notes": ["Aligned by the mean electrostatic potential, HSE06's valence-band top lies 0.86 eV below r²SCAN's, and its conduction-band bottom 0.32 eV above r²SCAN's, whose gap is 5.50 eV with the supercell's settings. Unless it is said below, a deep level stays put while those edges move, so its depth changes by that edge's shift.", "At a charge of −1, it has 3 O at 1.53 Å, where B had 3 O at 1.38 Å. At a charge of 0, with one unpaired electron and 71% of the atoms' spin on two O, it has 3 O at 1.49 to 1.53 Å, where B had 3 O at 1.38 Å. At a charge of +1, it has 3 O at 1.41 to 1.55 Å, where B had 3 O at 1.38 Å, and lies 0.5 Å off the site, and one Li atom has moved 0.9 Å away from the defect's site, and two O have formed a bond of 1.57 Å.", "At a charge of 0 the defect can capture an electron from the conduction-band bottom, which frees 5.18 eV. The atoms then move, by 1.7 amu^½ Å in mass-weighted distance, and give 1.11 eV to phonons, so the emission peaks at 4.07 eV. Of that relaxation, 0.50 eV is the correction for the cell's size, mostly for the ions' polarisation beyond it. The motion and its forces are only those within the cell. By the forces that set off that motion, the phonons' mean energy is 79 meV, and so the Huang–Rhys factor is 14. That makes the band 0.70 eV wide at half its height in the cold, and 0.73 eV at 300 K. The two states' parabolas cross 3.7 eV up, which is the classical barrier to capture without light. Any error in HSE06's gap passes into these energies. Stiff modes rule the phonons' mean energy, so the Huang–Rhys factor is a lower bound. The electron is taken from its band's edge, though by this method it first traps itself in this crystal, by 0.70 eV, which would lower the zero-phonon line by as much. In our tests in GaN, this method's emission peaks were 0.15 to 0.9 eV too low.", "O₂ is taken as no richer than at 1000 K and 1 bar, and all else is at 0 K. With the Fermi level less than 3.44 eV below the conduction-band bottom its energy is below zero, so it would form until it had pushed the Fermi level back.", "The level (+1/0) lies inside r²SCAN's own valence band, and would leave the gap if it moved with that edge to HSE06's. By this method, the last hole at a charge of +1 is bound hardly more deeply, if at all, than one that traps itself in the perfect crystal, which gains 1.09 eV with its self-interaction avoided. So it may belong or pass to the host, and that charge may not be stable. This Be has no valence electron left to give once the defect's charge is −1, so at +1 the further holes are on the host's atoms. Only the nearest neighbours are listed, so longer bonds may be left out. HSE06 often makes so wide a gap too narrow, by a few tenths of an eV or, in the widest, by over 2 eV, so levels may lie further from one edge or both than is given, and one just inside the true gap may be missed. The edges' error also passes into the formation energies of charged states, and of those with a shallow or localised carrier."]}, "run_times": {"this_property": ["Our DFT code, r²SCAN single point (26 atoms, 40 k-points): 9 s on 4 vCPUs (Intel Xeon).", "Our DFT code, HSE06 single point with band energies (26 atoms, 24 k-points, bands at 1 k-point): 60 s on 16 vCPUs (Intel Xeon).", "Our DFT code, r²SCAN single point with band energies (26 atoms, 108 k-points, bands at 4 k-points): 11 s on 4 vCPUs (Intel Xeon).", "Our DFT code, r²SCAN DFPT Γ-point phonons, permittivity and Born charges with their ground state (26 atoms, 40 k-points, further k-points of its own for the field's response): 39 s on 16 vCPUs (AMD EPYC).", "pydefect, finite-size charge corrections, 9 runs: 2 to 4 s each on 4 vCPUs, summing to 23 s.", "Its runs, timed or not, include those on the perfect crystal, and any on an element, but not those behind its hull of competing phases."]}}